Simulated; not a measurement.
{"formula": "CdIn2O4", "space_group": "Fd-3m", "property": "relaxed structure and ground state", "method": {"name": "vdW-DF3-opt2", "program": "VASP 6.6.1", "in_general": "The crystal is relaxed with density functional theory in VASP, a plane-wave PAW code, using vdW-DF3-opt2, a nonlocal van der Waals functional, with spin. DFT starts from a learned potential's guess (PET-MAD or PET-OMat) where that lies near the starting structure, and from the starting structure too where the guess goes far. A few collinear magnetic orders are tried wherever a moment survives, and the relaxation keeps the starting symmetry unless such an order lowers it. All this is at 0 K, for perfectly ordered crystals, without zero-point energy, spin–orbit coupling or a Hubbard U. VASP gives the energies, forces and stresses, and our own optimiser moves the atoms and the cell, with the stress corrected for the finite cutoff.", "caveats": ["It is calculated as a normal spinel, with all the Cd on the tetrahedral sites. Real samples can be partly inverted."]}, "values": {"volume_Å3_per_atom": 14.07, "density_g_per_cm3": 6.85, "formation_energy_eV_per_atom": -1.599, "band_gap_eV": 0.95, "least_direct_gap_eV": 1.01, "magnetic_order": "none"}, "structure": {"origin_choice": 2, "cell": {"a": 9.236}, "sites": [["Cd", "8a", 0.125, 0.125, 0.125], ["In", "16d", 0.5, 0.5, 0.5], ["O", "32e", 0.2628, 0.2628, 0.2628]], "relaxed_in": "vdW-DF3-opt2", "starting_structure": "a measured one from the Crystallography Open Database", "before_relaxation": {"space_group": "Fd-3m", "origin_choice": 2, "cell": {"a": 9.166}, "sites": [["Cd", "8a", 0.125, 0.125, 0.125], ["In", "16d", 0.5, 0.5, 0.5], ["O", "32e", 0.26, 0.26, 0.26]]}}, "measured": ["Measured at an unlisted temperature: a = 9.166 Å (Zeitschrift für Kristallographie 140, 410, 1974; COD 8104161). The relaxed volume is 2.3% larger. In the measured cell, the relaxed fractional coordinates put every atom within 0.05 Å of its measured place."], "notes_on_the_results": {"notes": ["Relaxed CdIn₂O₄: space group Fd-3m, 14 atoms in the primitive cell, 14.07 Å³ per atom, 6.85 g/cm³", "Neighbours: Cd has 4 O at 2.21 Å [CdO₄ tetrahedron]. In has 6 O at 2.20 Å [InO₆ octahedron, angles 84 to 96°]. O has 3 In at 2.20 Å and 1 Cd at 2.21 Å. The shortest In–In distance is 3.27 Å, Cd–In 3.83 Å and Cd–Cd 4.00 Å.", "Formation energy: −1.599 eV per atom, from hcp Cd (space group P6_3/mmc), tetragonal In (space group I4/mmm) and O₂ molecules.", "Magnetism: no moments survive from a start with parallel spins.", "Band gap (vdW-DF3-opt2): 0.95 eV, indirect, from L to Γ. The least direct gap is 1.01 eV, at Γ."]}, "run_times": {"this_calculation": ["VASP, vdW-DF3-opt2 single point, 3 runs (14 atoms): from 54 s (3×3×3 k-mesh, spin-polarised, light settings) to 76 s (5×5×5 k-mesh) on 16 vCPUs, summing to 3.3 min.", "The learned potential PET-OMat, finite-difference Hessian to precondition DFT's relaxation (14 atoms): 12 s on 4 vCPUs (AMD EPYC).", "VASP, vdW-DF3-opt2 relaxation (14 atoms, 4×4×4 k-mesh, 3 steps): 2.0 min on 16 vCPUs (Intel Xeon).", "VASP, vdW-DF3-opt2 single point with band energies (14 atoms, 5×5×5 k-mesh, bands at 46 k-points): 3.1 min on 16 vCPUs (Intel Xeon).", "Together these used 2.3 vCPU-hours."]}}